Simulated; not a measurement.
{"formula": "Zr2ON2", "space_group": "C2/m", "property": "Bader charges", "method": {"name": "r²SCAN, with Bader's analysis of the density", "program": "our DFT code", "known_error": "In our tests on over 100 crystals, our DFT code's and VASP's mean charges of an element differed by 0.01 e in the median, and by about 0.3 e at most, in perchlorates, where our DFT code's match a calculation with all the electrons."}, "notes": ["Sites are numbered by element in the order of the structure's list, and are given only where an element's atoms differ by 0.05 e or more.", "A Bader charge is not an oxidation state: in a salt it's usually smaller, and in an alloy it also counts how the atoms share the space.", "Our own script averages the atoms' charges, and gives any maximum of the density on a bond between two like atoms of a non-metal or metalloid to those atoms.", "The remaining notes are on the crystal's structure and ground state.", "The gap in r²SCAN is typically 20 to 30% too narrow, by our tests."], "structure": {"cell": {"a": 10.667, "b": 4.249, "c": 6.914, "beta": 116.29}, "sites": [["Zr", "4i", 0.0205, 0, 0.2814], ["Zr", "4i", 0.326, 0, 0.9058], ["O", "4i", 0.1367, 0, 0.6178], ["N", "4i", 0.1586, 0, 0.0424], ["N", "4i", 0.4686, 0, 0.7741]], "relaxed_in": "r²SCAN", "starting_structure": "a calculated one from the Alexandria database"}, "values": {"mean_charges_e": {"Zr": 2.43, "O": -1.34, "N": -1.76}, "charges_of_unlike_sites_e": {"Zr1": 2.47, "Zr2": 2.4, "N1": -1.79, "N2": -1.74}, "mean_basin_volumes_Å3": {"Zr": 11.0, "O": 16.3, "N": 15.9}}, "ground_state": {"method": "r²SCAN", "program": "our DFT code", "energy_above_hull_meV_per_atom": 89, "magnetic_order": "none"}, "notes_on_the_results": {"notes": ["The remaining notes are on the crystal's structure and ground state.", "The crystal lies 89 meV per atom above another structure of this formula, one from the Materials Project in space group P1."]}, "run_times": {"this_property": ["Our DFT code, r²SCAN single point with Bader charges (10 atoms, 288 k-points): 32 s on 4 vCPUs (Intel Xeon)."]}}